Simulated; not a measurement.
{"formula": "DyPSe3S", "space_group": "P-1", "property": "relaxed structure and formation energy", "method": {"name": "r²SCAN+rVV10", "program": "our DFT code", "known_error": "On layered crystals in our tests, it missed measured formation enthalpies by 0.08 eV per atom and volumes by 1.9% on average. Its competing phases and elements may have used any of our builds. Put on one zero, their energies agreed within 0.13 meV per atom in nine of ten, but about one magnetic run in fifty ended in another state."}, "notes": ["A learned potential took the relaxation's first steps, and DFT finished it. No distortion of lower symmetry was looked for, except any that an order of spins or orbitals brings, so the crystal may be unstable against one.", "The hull is built from a list of measured and predicted phases of these elements, in the same method. Most of those were relaxed by a learned potential and then loosely by DFT, which in a few left the potential's cell as it was.", "A label such as Se1 counts that element's sites, in the structure's order.", "Our list of phases has no other structure of this formula, so none was compared.", "Dy is calculated as trivalent, with its 4f electrons held in the core, so their moment and levels are left out. Its PAW file is pslibrary's, regenerated with an added f projector that was set by agreement with VASP.", "Holding 4f in the core leaves false steps in formation energy from one lanthanide to the next. The energy above the hull mostly cancels these steps. A frozen 4f shell overstates the lanthanides' contraction. In our r²SCAN tests against measured cells, insulators' volumes were typically 2% too large with Pr or Nd and 1 to 2% too small with Dy to Tm, against 0.5% too large with Y, La or Lu.", "The gap in r²SCAN+rVV10 is typically 20 to 30% too narrow, by our tests."], "values": {"formation_energy_eV_per_atom": -1.039, "energy_above_hull_meV_per_atom": 12, "band_gap_eV": 1.57, "gap_is_direct": false, "least_direct_gap_eV": 1.66, "density_g_per_cm3": 4.84, "volume_Å3_per_atom": 26.46, "magnetic_order_without_4f_moments": "none", "dimensions_of_bonding": 2, "is_polar": false, "nearest_neighbours_Å": {"P–S": 2.07, "P–Se": 2.16, "Dy–S": 2.8}, "neighbours": {"Dy": "2 S at 2.80 and 2.90 Å and 5 Se at 2.83 to 2.97 Å", "P": "1 S at 2.07 Å and 3 Se (1 at 2.16 and 2 at 2.23 Å)", "Se1": "1 P at 2.23 Å and 2 Dy at 2.91 and 2.96 Å", "Se2": "1 P at 2.23 Å and 2 Dy at 2.93 and 2.97 Å", "Se3": "1 P at 2.16 Å and 1 Dy at 2.83 Å", "S": "1 P at 2.07 Å and 2 Dy at 2.80 and 2.90 Å"}, "lowest_mixture_of_other_formulas": [{"formula": "DyPSe4", "space_group": "P-1", "share_of_atoms": 0.75, "formation_energy_eV_per_atom": -0.988, "structure_is_from": "OQMD"}, {"formula": "DyPS4", "space_group": "I4_1/acd", "share_of_atoms": 0.25, "formation_energy_eV_per_atom": -1.237, "structure_is_from": "the Materials Project"}], "energy_above_that_mixture_meV_per_atom": 12}, "structure": {"cell": {"a": 6.641, "b": 6.8, "c": 7.163, "alpha": 84.93, "beta": 88.43, "gamma": 80.18}, "sites": [["Dy", "2i", 0.2116, 0.1968, 0.0656], ["P", "2i", 0.3076, 0.7705, 0.7989], ["Se", "2i", 0.0737, 0.0423, 0.7344], ["Se", "2i", 0.1222, 0.5321, 0.7683], ["Se", "2i", 0.4267, 0.2612, 0.3841], ["S", "2i", 0.3951, 0.7777, 0.073]], "relaxed_in": "r²SCAN+rVV10", "before_relaxation": {"source": "a calculated one from the Open Quantum Materials Database", "space_group": "P-1", "cell": {"a": 6.682, "b": 6.881, "c": 7.989, "alpha": 88.46, "beta": 87.52, "gamma": 80.94}, "sites": [["Dy", "2i", 0.2097, 0.2004, 0.0548], ["P", "2i", 0.3116, 0.7603, 0.8151], ["Se", "2i", 0.0771, 0.0209, 0.7546], ["Se", "2i", 0.1276, 0.5164, 0.7905], ["Se", "2i", 0.4152, 0.2696, 0.3481], ["S", "2i", 0.388, 0.7873, 0.062]]}}, "notes_on_the_results": {"notes": ["Through its 5 Se and 2 S, Dy shares edges with 3 Dy and 3 P, and a corner with 1 P. Through its 3 Se and 1 S, P shares edges with 3 Dy, and a corner with 1 Dy.", "The strongest bonds, judged by their lengths, form layers, and the shortest contact between those is Se–Se at 3.64 Å.", "The formation energy is relative to hcp Dy (taken without spin, though weak 5d moments would lower that metal by about 20 meV per atom in r²SCAN with 4f frozen), black P (measured enthalpies usually start from red P or else from white P, which lies higher), trigonal Se and orthorhombic S₈.", "No moments survive from a start with parallel spins.", "The band gap is indirect, from a point near k = (0.4, 0, −0.17) to a point near k = (0.06, 0.02, 0.25). The least direct gap lies at a point near k = (0.08, −0.02, 0.38). Here k is in the reciprocal axes of the conventional cell."]}, "run_times": {"relaxation_and_ground_state": ["The learned potential PET-OMat, first guess at the structure, which DFT may not use (12 atoms): 8 s on 4 vCPUs (Intel Xeon).", "Our DFT code, r²SCAN+rVV10 single point (12 atoms, 32 k-points, spin-polarised): 14 s on 16 vCPUs (Intel Xeon).", "Our DFT code, r²SCAN+rVV10 relaxation, 3 runs (12 atoms): from 11 s (140 k-points, 2 steps) to 31 s (36 k-points, 2 steps) on 16 vCPUs, summing to 55 s.", "Our DFT code, r²SCAN+rVV10 single point with band energies, 3 runs (12 atoms, 36 k-points): from 6 s (bands at 15 k-points) to 51 s (bands at 126 k-points) on 16 vCPUs, summing to 69 s.", "Together these used 37 vCPU-minutes."]}}